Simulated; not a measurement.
{"film": "Mo", "face": "Mo(111)", "precursor": "MoCl4", "co_reactants": ["H2"], "about": "A calculated cycle of thermal atomic layer deposition (ALD), in growth on one face of the film itself, so it says nothing of nucleation on another material. Its values are calculated, and use a measurement only where they say so. The precursor and the process may never have been tried, and volatility wasn't calculated. * marks an adsorbed species, (g) a gas and (s) a solid. Formulas show which atoms are joined, and no multiple bonds.", "caveat": "In rev-vdW-DF2's tests of this slab with Cl, CO and an adatom, a finer k-mesh than the energies' moved an energy of adsorption by up to 0.03 eV (1.5%), a wider cell (where the site was the same) by 0.010 eV (0.6%), and more held layers by 0.06 eV (3.7%), where the percentages are of those energies' mean size.", "series": ["Thermal ALD on Mo(111) with H2, in which the metal's precursor changes", "Thermal ALD on Mo(111) from MoCl4, in which the co-reactant changes", "Thermal ALD from MoCl4 and H2, in which the film or its face changes"], "conditions": "MoCl4 at 10 Pa for 2 s, then H2 at 100 Pa for 10 s, each followed by 5 s in vacuum. Single MoCl4 units are in equilibrium with larger molecules, which are taken to land as such units with no barrier.", "method": {"slab": "The slab was cut from the crystal at rev-vdW-DF2's lattice (a = 3.149 Å), and is 9.7 Å thick, with its lowest 50% of atoms held. In rev-vdW-DF2 its surface energy is 8% above that of the lowest face that was tried, (110).", "dft": "Plane-wave PAW DFT in our DFT code. Each adsorbed fragment and each step was calculated alone on a slab about 11 to 14 Å wide. Learned potentials proposed poses and paths, and rev-vdW-DF2 gave the structures and the adsorbates' harmonic vibrations. r²SCAN+rVV10, optB88-vdW and RPBE are single points on those. optB88-vdW is close kin to rev-vdW-DF2, so their agreement shows little. RPBE has no dispersion, and can leave a molecule unbound on those structures, which acts as a false barrier to its landing, so its kinetics means little for bulky precursors.", "network": "The steps were listed by rule: the loss of each ligand, the scissions of small fragments, chosen transfers of H and of ligands, and the ways to volatile products. A step outside that list may be faster. A metal complex or silane that any of our cycles doses is taken only in the pose in which it lands, even where a step makes it on the face. Some have a form that is lower by 0.2 to about 2 eV, so such a step can be far too slow.", "rates": "Harmonic transition-state theory, on the adsorbates' own modes less a saddle's lowest, with those under 50 cm⁻¹ raised to that, and ideal gases with their full entropy. There's no tunnelling, and equivalent paths count once. Diffusion and a molecule's landing in its adsorbed state are assumed to have no barrier. An atom joins or leaves a solid, with no barrier, as a bare adatom. On a flat face a lone one usually lies well above the solid, so the last ligand may leave more easily at a real step or island. A metal atom can also do so with one of the face's O, as at a kink, and in a further run with one halogen. Either can give etching, which may or may not be real. Where DFT's layers of a compound film's own elements, or of Al or Zn, gather into islands, atoms also pass straight between those and the solids, which can speed etching as well as growth, though a step's values are a lone adatom's. Other atoms first have to leave theirs.", "simulation": "Our own mean-field rate equations, with 15 sites a nm² and nothing fitted to measurements, ran from the clean face for up to 100 cycles. Residues can go on building up for thousands, so even a growth that isn't marked as still changing may later fall, or stop. By-products never return, one with a metal, Si or B but no C or H leaves no faster than its vapour pressure in that functional allows (where it isn't also a reactant, and the calculated solids and 100 Pa of O2 can make it up; RPBE's is often many powers of ten above the others', and can give false etching), and the face keeps its structure. In a cycle, residues stay on top and block the face, and a solid that their chemical potentials favour is only noted. The precursor was also run by itself, on the steps that all its cycles on this face share, and once more with its metal's carbides, nitrides, oxides and phosphides free to grow and one atomic layer of the film within reach. Any carbon of its own can also become graphite, with no barrier, in a third such run, and in no other. In those three its own O, and its N except on a nitride, are crowded as its other fragments are. No other solid has a surface of its own, so the model can miss the growth of an oxide that ends a real window. The cycles ended sooner only where they repeated exactly, or were very slow to integrate. Any others are marked as still changing if their deposit varied by over 5% plus 0.005 atoms a nm² in the last 30, unless they swing. A swing's mean can depend on the time steps. Bare foreign adatoms that are under 1e-20 a site name no solid, unless the face also holds islands of them, or bare carbon chains.", "crowding": "A fragment's binding weakens as in DFT's layers of it, or of one with the same two or more atoms other than H, and steeply beyond the densest, which a small cell can make too sharp for a large ligand. Any other, and NH3, is raised by the layer's spreading pressure times its van der Waals footprint, and if it's volatile by at most its binding. Any attraction in DFT's layers is left out, unless single atoms gather into islands. A gas with a calculated vapour pressure counts as volatile above 1e-4 Pa, a sharp switch that can itself start or stop the growth. Only this cycle's own layers lend their curves, so another cycle on this face may crowd the same fragment differently. A molecule that may lie on top of the layer takes almost no room, so one that evaporates slowly can pile up past a layer. A metal complex's saddle is raised as its reactants are, and any other by the mean of its two sides. There are no hydrogen bonds between unlike species, so NH3 and H2O are hindered too much. In 5678 of our rev-vdW-DF2 calculations of a fragment or a saddle in a layer of another, made after this rule was chosen, the mean rise was 0.52 eV, and 0.80 eV by this rule, whose mean error was 0.50 eV (77% of the rises' mean size). 40% of those layers were of O, CO, Cl or F, and 75% on pure metals. A full layer can jam, since a step's products need their whole size in it, which can give a false lack of growth. Growth can be very sensitive to those sizes: making one residue 7% smaller cut one cycle's a hundredfold, and giving fragments that differ only in H their own sizes, in place of one, moved some onsets by over 200 K, in several functionals alike. The model also assumes that H crowds only H, that bare metal atoms crowd only each other, that a co-reactant's own O, N, halogen, Si, B, Al or Zn species crowd only each other (but for O beside a halide or oxide precursor), and that all the rest crowd each other. In DFT's layers those groups do crowd each other. The assumption stands in for a real layer's defects and for reactions on top of it, so the groups' amounts can add up to more than a real face holds. One further run has a single group."}, "checks_against_measurements": ["This model missed our pass mark against published processes (70% of each outcome right, and temperatures within 50 K, better than guessing their median and 75% in order). So did an earlier version, whose cases guided its changes. It ran at its own doses, on flat faces, and is fitted to no case, but wasn't built blind to any. Growth counted, self-limited or not, at any temperature that the paper tried, unless one foreign solid stayed favoured. The figures are rev-vdW-DF2's. Its new cases are too few for a pass. Of 6 processes that grew the metal, it grew it in 3, but all of those are just old cases with one more dose. In 6 that grew an oxide or a nitride, it grew no metal, but nothing else either. For 7 precursors, its temperatures of decomposition were a mean 219 K from the published ones (42% of the absolute temperature; +162 K with its sign), or 120 K (23%; +40 K) if their carbon can become graphite, against 85 K for guessing their median. Many of the published ones are only upper bounds, and one is disputed. On the old cases, which are no test of the changes, it grew the metal in 19 of the 24 that did (RPBE in 4, and rev-vdW-DF2 in 2 if every adsorbate crowds every other), and wrongly in 3 of the 11 that didn't. It was off by 78 K (16%; +58 K) in 18 lowest reported temperatures of growth, against 47 K for guessing, and by 267 K (50%; +255 K) in 8 of decomposition, or 126 K (24%; +37 K) with graphite, against 86 K. Temperatures outside 50 to 650 °C count as those ends, and without graphite 9 of the 15 precursors didn't decompose below 650 °C. Most of the processes that grew the metal burn the ligands of Ru, Rh or Ir, and none confirms the model's growth from a chloride, or of a silicide or an aluminide.", "The model also missed our pass mark on published processes for Co, Cu, Ni, Pt, W and four nitrides, with no silicide or aluminide among them. They were listed beforehand, but the model was then changed after runs on closely related cycles, and a few weren't calculated. In rev-vdW-DF2 it grew the metal in 13 of 15 that did (7 if every adsorbate crowds every other, and 4 in RPBE), though two of those were only a Cu precursor's own decomposition. The count stayed at 13 until more of nitrogen's steps were added, which made it 14, but that came after these results had been seen, so the gain is no test. It grew the metal in just 2 of 12 more that had been set aside as poorer tests. It grew a conducting nitride in 2 of 10 that did, and only from 450 °C. Of 28 that gave an oxide, another nitride or nothing, it wrongly grew the conductor in 11 (4 with that crowding), and nothing in 14. With O₂ or O₃ as the only co-reactant, all 12 processes of Co, Cu, Ni and W really gave oxides, but it gave the metal in 7. It was off by a mean 122 K (23% of the absolute temperature; +89 K with its sign) in 11 lowest reported temperatures of growth, most of all on the nitrides, against 79 K for guessing their median. In 11 temperatures of decomposition, many only bounds and none on Cu or Ni, it was off by 264 K (51%; +264 K), or 135 K (26%; +84 K) with graphite, against 66 K. Those figures count as 650 °C the 2 that didn't grow below that, and the 7 that didn't decompose (1 with graphite).", "Against the tabulated enthalpies of 26 whole reactions of 12 precursors (halides, carbonyls and RuO₄), for each molecule of precursor, the mean absolute error was 1.57 eV (47% of the mean size) in rev-vdW-DF2, 1.59 (47%) in r²SCAN+rVV10, 1.94 (57%) in optB88-vdW and 1.76 (52%) in RPBE. Every one was too far uphill in every method, so the methods' spread doesn't show this error. VASP repeated three of them in all but RPBE, and was a further 0.05 to 0.36 eV uphill (2% to 13% of the error). In rev-vdW-DF2, 93 differences between them of over 0.3 eV (5.1 on average) were 15% off, and 95% had the right sign. So rev-vdW-DF2 missed our pass mark (0.5 eV and 15%). For 3 that burn two precursors' ligands, the mean absolute error was 5.53 eV (8.9% of the mean size) in rev-vdW-DF2, 4.46 (7.1%) in r²SCAN+rVV10, 5.67 (9.1%) in optB88-vdW and 4.88 (7.8%) in RPBE. So rev-vdW-DF2 missed our pass mark (the same).", "Against 15 barriers of small molecules on Ru, Rh, Ir and NiAl, derived from measurements (three are those of functionals that match molecular beams, one of them RPBE), the mean absolute error was 0.41 eV (46% of the mean size) in rev-vdW-DF2, 0.50 (55%) in r²SCAN+rVV10, 0.35 (39%) in optB88-vdW and 0.16 (18%) in RPBE. On average rev-vdW-DF2 put the 7 from the gas 0.56 eV (77%) too low, the 5 splittings on the surface 0.29 eV (31%) too low and the 3 recombinations 0.28 eV (22%) too high. In rev-vdW-DF2, 29 differences between them of over 0.2 eV (0.87 on average) were 58% off, and 86% had the right sign. So rev-vdW-DF2 missed our pass mark (0.2 eV and 25%, with differences under 50% off and 85% right in sign). RPBE met it. Trends between faces are barely tested. No measured case had a halogen, a precursor or a large ligand, or was on Mo or a silicide.", "Against 9 binding energies of H, O and small molecules on Ru, Rh and Ir, derived from measurements, the mean absolute error was 0.33 eV (29% of the mean size) in rev-vdW-DF2, 0.49 (43%) in r²SCAN+rVV10, 0.33 (29%) in optB88-vdW and 0.29 (25%) in RPBE. In rev-vdW-DF2, all of them were too strong. RPBE's error is mostly that of NH₃ and two alkanes, which it binds too weakly or not at all. In rev-vdW-DF2, 7 differences between them of over 0.2 eV (0.61 on average) were 25% off, and 100% had the right sign. So rev-vdW-DF2 missed our pass mark (0.2 eV and 25%, with differences under 50% off and 85% right in sign). Trends between faces are barely tested. No measured case had a halogen, a precursor or a large ligand, or was on Mo or a compound."], "this_network": {"fragments": 10, "steps": {"with a saddle": 6, "with an estimated top": 1, "dropped, since a fragment of theirs falls apart by itself": 3, "left out for want of a value": 1}, "layers": 2, "left_out": ["H2* + Cl* → HCl* + H*"]}, "how_steps_are_given": "Each functional's list is the reaction energy and the barrier (electronic, in eV), and log10 of the rate constant per second at 200, 300 and 400 °C. All are for the bare face, and count from reactants that lie apart, so crowding changes them. A rate is the constant times each reactant's coverage, and a landing's is for one site at its dose's pressure. The bonds and the prefactor are rev-vdW-DF2's, and the prefactor goes with the electronic barrier at 300 °C. The lists of fastest steps rank only scissions, chosen transfers and desorption, and not additions or most other reverse steps, which may be faster.", "cycle": {"simulation": "rev-vdW-DF2's at 300 °C", "outcome": "self-limited growth", "its last cycle's balance for each Mo atom, to two figures, without traces but with side reactions, which an endless supply of gas can make huge": "MoCl4(g) + 2 H2(g) → Mo(s) + 4 HCl(g)", "route": "One closed route along that cycle's net flows, for one unit of Mo. Others run beside it, so its net reaction needn't be the balance.", "net": {"reaction": "MoCl4(g) + 2 H2(g) → Mo(s) + 4 HCl(g)", "electronic energy, and free energy at 200, 300 and 400 °C with each gas at 1 bar, in eV": {"rev-vdW-DF2": [0.47, -0.11, -0.23, -0.35], "r²SCAN+rVV10": [0.83, 0.26, 0.14, 0.01], "optB88-vdW": [0.8, 0.23, 0.1, -0.02], "RPBE": [0.69, 0.12, 0.0, -0.13]}, "agreement": "The functionals disagree on the sign at 300 °C, where they differ by up to 0.37 eV, or 315% of its mean size.", "by_other_methods": {"about": "Enthalpy at 298 K, partly from measurement. The gases and the solid's free atoms are in each method, in Gaussians, with rev-vdW-DF2's vibrations. The atoms condense by their elements' measured enthalpies of sublimation (CRC Handbook, 2000), and a compound forms from its elements in rev-vdW-DF2. It has no spin–orbit coupling, whose lowering of a heavy atom would put deposition further downhill. No rate or simulation uses it. Against the tabulated enthalpies of 12 reductions of gaseous halides and oxides by H₂, the mean absolute error was 0.46 eV (20% of the mean size) in ωB97M-V, 0.55 (23%) in ωB97M(2) and 0.35 (15%) in CCSD(T). So ωB97M-V missed our pass mark (0.5 eV and 15%). On the 26 reactions by which the slabs' methods were checked, the mean absolute error was 0.72 eV (21% of the mean size) in ωB97M-V, 0.85 (25%) in ωB97M(2) and 0.32 (9.4%) in CCSD(T). On the 3 that burn ligands, the mean absolute error was 1.68 eV (2.7% of the mean size) in ωB97M-V, 1.68 (2.7%) in ωB97M(2) and 0.32 (2.1%) in CCSD(T) (on the 1 that gave a value). No scored case had Rh or Ir.", "enthalpy_at_25_°C_eV": {"CCSD(T)": -0.63, "ωB97M-V": -0.59, "ωB97M(2)": -0.36}}}, "doses": [{"dose": "MoCl4", "sum": "1/3 Mo(s) + MoCl4(g) → 4/3 MoCl3*", "steps": [{"step": "MoCl4(g) → MoCl4*", "rev-vdW-DF2": [-5.66, 0.0, 3.7, 3.7, 3.6], "r²SCAN+rVV10": [-5.83, 0.0, 3.7, 3.7, 3.6], "optB88-vdW": [-5.66, 0.0, 3.7, 3.7, 3.6], "RPBE": [-3.8, 0.0, 3.7, 3.7, 3.6]}, {"step": "MoCl4* → MoCl2* + 2 Cl*, with no saddle by assumption", "note": "Many starts of MoCl4* fell apart as they relaxed on the learned potential PET-MAD, so the simulation lets it split and rejoin with no saddle, beside any path that has one. DFT didn't test that.", "reaction_energy_eV": {"rev-vdW-DF2": -2.3, "r²SCAN+rVV10": -2.51, "optB88-vdW": -2.18, "RPBE": -2.43}}, {"step": "MoCl2* + Cl* → MoCl3*", "times": "4/3", "rev-vdW-DF2": [0.18, 0.43, 7.7, 8.5, 9.1], "r²SCAN+rVV10": [0.24, 0.51, 6.8, 7.8, 8.4], "optB88-vdW": [0.18, 0.4, 8.1, 8.8, 9.3], "RPBE": [0.14, 0.32, 8.9, 9.5, 9.9], "bonds_at_the_saddle": "Mo–Cl 3.53 Å", "log10_prefactor": 12.3}, {"step": "Mo(s) → Mo*", "times": "1/3", "reaction_energy_eV": {"rev-vdW-DF2": 0.21, "r²SCAN+rVV10": 0.24, "optB88-vdW": 0.19, "RPBE": 0.17}}, {"step": "Mo* + Cl* → MoCl*", "times": "1/3", "rev-vdW-DF2": [-0.15, 0.24, 9.7, 10.1, 10.4], "r²SCAN+rVV10": [-0.15, 0.26, 9.4, 9.9, 10.3], "optB88-vdW": [-0.14, 0.25, 9.5, 10.0, 10.3], "RPBE": [-0.24, 0.27, 9.3, 9.8, 10.2], "bonds_at_the_saddle": "Mo–Cl 3.20 Å", "log10_prefactor": 12.2}, {"step": "MoCl* + Cl* → MoCl2*", "times": "1/3", "rev-vdW-DF2": [0.03, 0.26, 9.4, 9.9, 10.3], "r²SCAN+rVV10": [0.07, 0.3, 9.0, 9.5, 9.9], "optB88-vdW": [0.03, 0.27, 9.3, 9.8, 10.2], "RPBE": [-0.03, 0.3, 9.0, 9.5, 9.9], "bonds_at_the_saddle": "Mo–Cl 3.09 Å", "log10_prefactor": 12.2}]}, {"dose": "H2", "sum": "4/3 MoCl3* + 2 H2(g) → 4/3 Mo(s) + 4 HCl(g)", "steps": [{"step": "MoCl3* → MoCl2* + Cl*", "times": "4/3", "rev-vdW-DF2": [-0.18, 0.25, 10.2, 10.7, 11.0], "r²SCAN+rVV10": [-0.24, 0.28, 9.9, 10.4, 10.7], "optB88-vdW": [-0.18, 0.21, 10.5, 10.9, 11.2], "RPBE": [-0.14, 0.18, 10.9, 11.3, 11.5], "bonds_at_the_saddle": "Mo–Cl 3.53 Å", "log10_prefactor": 12.8}, {"step": "MoCl2* → MoCl* + Cl*", "times": "4/3", "rev-vdW-DF2": [-0.03, 0.23, 10.2, 10.7, 11.0], "r²SCAN+rVV10": [-0.07, 0.24, 10.1, 10.6, 10.9], "optB88-vdW": [-0.03, 0.24, 10.2, 10.6, 10.9], "RPBE": [0.03, 0.34, 9.1, 9.7, 10.2], "bonds_at_the_saddle": "Mo–Cl 3.09 Å", "log10_prefactor": 12.7}, {"step": "H2(g) → H2*", "times": "2", "rev-vdW-DF2": [-0.22, 0.0, 5.8, 5.7, 5.7], "r²SCAN+rVV10": [-0.3, 0.0, 5.8, 5.7, 5.7], "optB88-vdW": [-0.19, 0.0, 5.8, 5.7, 5.6], "RPBE": [-0.03, 0.0, 4.2, 4.3, 4.4]}, {"step": "MoCl* → Mo* + Cl*", "times": "4/3", "rev-vdW-DF2": [0.15, 0.39, 8.5, 9.2, 9.7], "r²SCAN+rVV10": [0.15, 0.41, 8.2, 9.0, 9.5], "optB88-vdW": [0.14, 0.39, 8.5, 9.2, 9.7], "RPBE": [0.24, 0.52, 7.1, 8.1, 8.7], "bonds_at_the_saddle": "Mo–Cl 3.20 Å", "log10_prefactor": 12.6}, {"step": "H2* → 2 H*", "times": "2", "rev-vdW-DF2": [-0.9, 0.1, 12.6, 12.6, 12.7], "r²SCAN+rVV10": [-1.05, 0.07, 12.9, 12.9, 12.9], "optB88-vdW": [-0.91, 0.12, 12.4, 12.5, 12.5], "RPBE": [-0.9, 0.1, 12.6, 12.6, 12.7], "bonds_at_the_saddle": "H–H 1.21 Å", "log10_prefactor": 13.5}, {"step": "Cl* + H* → HCl(g)", "times": "4", "note": "No minimum was found for HCl*, whose pieces stand for it.", "rev-vdW-DF2": [2.69, 2.69, -13.6, -8.6, -5.2], "r²SCAN+rVV10": [3.01, 3.01, -17.0, -11.4, -7.6], "optB88-vdW": [2.73, 2.73, -14.0, -9.0, -5.5], "RPBE": [2.17, 2.17, -8.0, -4.0, -1.3], "log10_prefactor": 15.0}, {"step": "Mo* → Mo(s)", "times": "4/3", "reaction_energy_eV": {"rev-vdW-DF2": -0.21, "r²SCAN+rVV10": -0.24, "optB88-vdW": -0.19, "RPBE": -0.17}}]}]}, "competing_reactions": {"fastest_steps_of_each_reactant_and_ligand": {"MoCl4*": [{"step": "MoCl4* → MoCl2* + 2 Cl*, with no saddle by assumption", "values": "as above"}, {"step": "MoCl4* → MoCl3* + Cl*", "note": "In DFT further bonds parted beyond its top.", "rev-vdW-DF2": [-2.11, 0.07, 11.5, 11.7, 11.7], "r²SCAN+rVV10": [-2.27, 0.06, 11.6, 11.7, 11.8], "optB88-vdW": [-2.0, 0.1, 11.2, 11.4, 11.5], "RPBE": [-2.28, 0.11, 11.1, 11.3, 11.4], "bonds_at_the_saddle": "Mo–Cl 2.63 Å", "log10_prefactor": 12.3}, {"step": "MoCl4* → MoCl4(g)", "rev-vdW-DF2": [5.66, 5.66, -41.3, -31.0, -23.8], "r²SCAN+rVV10": [5.83, 5.83, -43.1, -32.5, -25.1], "optB88-vdW": [5.66, 5.66, -41.3, -31.0, -23.8], "RPBE": [3.8, 3.8, -21.5, -14.7, -9.9], "log10_prefactor": 18.7}], "H2*": [{"step": "H2* → H2(g)", "rev-vdW-DF2": [0.22, 0.22, 12.4, 12.7, 12.9], "r²SCAN+rVV10": [0.3, 0.3, 11.6, 12.0, 12.3], "optB88-vdW": [0.19, 0.19, 12.8, 13.0, 13.1], "RPBE": [0.03, 0.03, 13.0, 13.1, 13.1], "log10_prefactor": 14.7}, {"step": "H2* → 2 H*", "values": "as above"}]}, "the_precursor_alone": {"about": "One dose and purge of the precursor on the clean face at 400 °C, in rev-vdW-DF2's simulation.", "gases_given_off_less_taken_up_per_nm2": {"MoCl4(g)": -2.5}, "left_on_each_nm2": {"MoCl3*": 3.1, "Mo*": 0.97, "Cl*": 0.58}, "one_of_its_routes": "1/3 Mo(s) + MoCl4(g) → 4/3 MoCl3*", "steps": [{"step": "MoCl4(g) → MoCl4*", "values": "as above"}, {"step": "MoCl4* → MoCl2* + 2 Cl*, with no saddle by assumption", "values": "as above"}, {"step": "MoCl2* + Cl* → MoCl3*", "times": "4/3", "values": "as above"}, {"step": "Mo(s) → Mo*", "times": "1/3", "values": "as above"}, {"step": "Mo* + Cl* → MoCl*", "times": "1/3", "values": "as above"}, {"step": "MoCl* + Cl* → MoCl2*", "times": "1/3", "values": "as above"}]}, "by_thermodynamics": {"about": "Each reactant's most favourable overall reaction by itself or with the film, whatever its rate, among the calculated solids and this network's gases, by rev-vdW-DF2's free energy at 300 °C.", "MoCl4": {"reaction": "Mo(s) + MoCl4(g) → 2 MoCl2(s)", "electronic energy, and free energy at 200, 300 and 400 °C with each gas at 1 bar, in eV": {"rev-vdW-DF2": [-2.56, -1.34, -1.11, -0.87], "r²SCAN+rVV10": [-2.52, -1.3, -1.07, -0.83], "optB88-vdW": [-2.7, -1.48, -1.25, -1.01], "RPBE": [-1.09, 0.12, 0.36, 0.59]}, "agreement": "The functionals disagree on the sign at 300 °C, where they differ by up to 1.61 eV, or 170% of its mean size."}, "H2": "none"}, "decomposition_in_the_gas": {"method": "Single points in Gaussian bases in our DFT code, on PBE0-D3(BJ) structures, for the single steps that a search with the learned potential OrbMol-v2 found likeliest. Saddles have transition-state theory's rates, and bonds that break without one a ceiling, from rejoining at every collision. The rates are for 10 Pa of the vapour in 100 Pa of N2, and are forward ones alone, so less is lost where the products rejoin. Surfaces, chains and routes of several steps aren't counted, and can be far faster. Against 5 measured rates of silanes' and aluminium alkyls' eliminations at high pressure, the rates were off by a mean factor of 18.1 in ωB97M-V, 19.8 in PBE0-D3(BJ) and 86.0 in r²SCAN-D4. As free-energy barriers, in ωB97M-V, 8 differences between them of over 0.2 eV (0.68 on average) were 29% off, and 100% had the right sign. So ωB97M-V missed our pass mark (tenfold, with differences under 50% off and 85% right in sign). No transition metal's rate was checked, nor the slowing at low pressure. These rates aren't in the simulation.", "MoCl4": {"fastest_at_400_°C": "MoCl4 → MoCl3 + Cl", "log10 of a ceiling on the calculated channels' forward rate per second at 200, 300 and 400 °C": {"ωB97M-V": [-19.1, -13.3, -9.4], "PBE0-D3(BJ)": [-20.2, -14.2, -10.2], "r²SCAN-D4": [-22.6, -16.1, -11.7], "ωB97M(2)": [-20.0, -14.1, -10.0], "CCSD(T)": [-18.8, -13.1, -9.2]}}, "H2": {"fastest_at_400_°C": "H2 → 2 H", "log10 of a ceiling on the calculated channels' forward rate per second at 200, 300 and 400 °C": {"ωB97M-V": [-39.8, -31.6, -25.8], "PBE0-D3(BJ)": [-38.0, -30.1, -24.5], "r²SCAN-D4": [-39.4, -31.3, -25.6], "ωB97M(2)": [-39.8, -31.6, -25.8], "CCSD(T)": [-40.2, -31.9, -26.1]}}}}, "simulated_growth": {"about": "Simulated every 25 °C. Growth is the metal's atoms a nm² in the last cycle, and counts from 0.15. It's unlimited, as in chemical vapour deposition, if it's over 30 or if a dose of the precursor by itself still deposits over a quarter as much after 200 to 1,900 s of it, on the shared steps, which lack any traps or routes that this cycle's add. That deposit may then still be changing, by tenfold or more. What one reactant deposits otherwise is named at about that share, and etching is a net loss of the metal. Such rates assume an endless supply of gas. Self-limited growth needn't be saturated, since the cycle may clear the residues that stop a reactant by itself. A window is where growth is self-limited, the metal's share of the deposit is within 9 at.% of the film's, the precursor doesn't go on depositing with its residues, and no foreign solid is named. One is named only if it's favoured at the end of every dose (in unlimited growth, of the precursor's), among the elements and the incomplete set of compounds, nearly all binary, that were calculated. The face also has to hold over one atom a nm² of each of its foreign elements, even if only in whole ligands, so a solid may be favoured within a window too. Of several, the one that gains most for each of its atoms is named, though another may be more stable. All four functionals put every checked deposition from a halide, a carbonyl or RuO4 too far uphill, by about half of its enthalpy's mean size, so a lack of growth, or etching, may be false even where they agree.", "doubt": "Up to 400 °C the film is etched as MoCl3 in only some functionals (375 to 400 °C in RPBE), so that may be their error. At 375 °C that gas's vapour pressure is about 1e-4 Pa in rev-vdW-DF2, 1e-5 Pa in r²SCAN+rVV10, 1e-5 Pa in optB88-vdW and 1e8 Pa in RPBE.", "rev-vdW-DF2": {"outcomes": {"50 to 175 °C": "no growth of Mo", "200 to 550 °C": "self-limited growth", "575 °C": "no growth of Mo", "600 to 650 °C": "etching"}, "°C": [100, 150, 200, 250, 300, 350, 400], "Mo in a cycle": [0, 0.088, 0.16, 0.32, 0.48, 0.56, 0.9], "Mo from the precursor alone": [0, 0, 0, -0.037, 0, 0, 0], "at_175_°C_where_the_cycles_give_no_growth": {"left_on_each_nm2": {"MoCl3*": 2.5, "Cl*": 1.2, "Mo*": 0.17}, "most_limiting_step": "Cl* + H* → HCl(g), in the dose and purge of H2. Its barrier on the bare face is 2.69 eV. Made ten times faster both ways, it raises the growth a few cycles later from 0.11 to 0.18, the most of 1 tried that pile up no residue. Over the last 20 of 200 more cycles the mean growth is 0.18 with that haste, and 0.11 without."}}, "r²SCAN+rVV10": {"outcomes": {"50 to 150 °C": "no growth of Mo", "175 to 475 °C": "self-limited growth", "500 °C": "no growth of Mo", "525 to 650 °C": "etching"}, "°C": [100, 150, 200, 250, 300, 350, 400], "Mo in a cycle": [0, 0.045, 0.26, 0.22, 0.35, 0.45, 0.72], "Mo from the precursor alone": [0, 0, 0, -0.0061, -0.23, -0.005, -0.021], "at_150_°C_where_the_cycles_give_no_growth": {"left_on_each_nm2": {"H*": 4.8, "MoCl3*": 3.0, "Cl*": 0.066}, "most_limiting_step": "Cl* + H* → HCl(g), in the dose and purge of MoCl4. Its barrier on the bare face is 3.01 eV. Made ten times faster both ways, it raises the growth a few cycles later from 0.045 to 0.12, the most of 4 tried that pile up no residue. Over the last 20 of 200 more cycles the mean growth is 0.12 with that haste, and 0.045 without."}}, "optB88-vdW": {"outcomes": {"50 to 225 °C": "no growth of Mo", "250 to 525 °C": "self-limited growth", "550 °C": "no growth of Mo", "575 to 650 °C": "etching"}, "°C": [100, 150, 200, 250, 300, 350, 400], "Mo in a cycle": [0, 0.064, 0.097, 0.18, 0.32, 0.47, 0.64], "Mo from the precursor alone": [0, 0, 0, -0.079, -0.026, 0, -0.013], "at_225_°C_where_the_cycles_give_no_growth": {"left_on_each_nm2": {"Cl*": 2.3, "MoCl3*": 2.0, "Mo*": 0.38}, "most_limiting_step": "Cl* + H* → HCl(g), in the dose and purge of H2. Its barrier on the bare face is 2.73 eV. Made ten times faster both ways, it raises the growth a few cycles later from 0.13 to 0.23, the most of 1 tried that pile up no residue. Over the last 20 of 200 more cycles the mean growth is 0.23 with that haste, and 0.13 without."}}, "RPBE": {"outcomes": {"50 to 100 °C": "no growth of Mo", "125 to 350 °C": "self-limited growth", "375 to 650 °C": "etching"}, "°C": [100, 150, 200, 250, 300, 350, 400], "Mo in a cycle": [0, 0.3, 0.4, 0.83, 0.9, 0.43, -1.3], "Mo from the precursor alone": [0, -0.092, 0, 0, -0.077, -0.53, -2.3], "at_100_°C_where_the_cycles_give_no_growth": {"left_on_each_nm2": {"MoCl3*": 4.3, "H*": 1.3, "Mo*": 0.18}, "most_limiting_step": "MoCl2* → MoCl* + Cl*, in the dose and purge of H2. Its barrier on the bare face is 0.34 eV. Made ten times faster both ways, it raises the growth a few cycles later from 2.8e-07 to 2.8e-06, the most of 6 tried that pile up no residue. Over the last 20 of 200 more cycles the mean growth is 2.8e-06 with that haste, and 2.8e-07 without."}}, "rev-vdW-DF2, if every adsorbate crowds every other": {"50 to 200 °C": "no growth of Mo, with solid MoCl2 favoured", "225 °C": "no growth of Mo", "250 to 550 °C": "self-limited growth", "575 °C": "no growth of Mo", "600 to 650 °C": "etching"}, "rev-vdW-DF2, if a metal atom can join or leave the film with one halogen, as at a kink": {"50 to 175 °C": "no growth of Mo", "200 to 550 °C": "self-limited growth", "575 °C": "no growth of Mo", "600 to 650 °C": "etching"}}, "one_simulated_cycle": {"about": "Cycle 3 of rev-vdW-DF2's simulation at 300 °C, on each nm². Only the largest amounts are given.", "doses": [{"dose": "MoCl4", "gases_given_off_less_taken_up": {"MoCl4(g)": -0.48}, "left_after_its_purge": {"MoCl3*": 2.4, "Cl*": 1.5, "Mo*": 0.52}}, {"dose": "H2", "gases_given_off_less_taken_up": {"HCl(g)": 1.9, "H2(g)": -0.97}, "left_after_its_purge": {"Cl*": 6.2, "Mo*": 0.52, "MoCl3*": 0.21}}]}, "simulated_window_up_to_400_°C": {"rev-vdW-DF2": "200 to 400 °C", "r²SCAN+rVV10": "175 to 400 °C", "optB88-vdW": "250 to 400 °C", "RPBE": "125 to 350 °C", "agreement": "All have one, and share 250 to 350 °C.", "rev-vdW-DF2, if every adsorbate crowds every other": "250 to 400 °C", "rev-vdW-DF2, if the steps whose tops weren't found have no barrier": "200 to 400 °C", "rev-vdW-DF2, if a metal atom can join or leave the film with one halogen, as at a kink": "200 to 400 °C", "caveat": "Within rev-vdW-DF2's window, a long dose of the precursor by itself favours solid MoCl2. It might go on decomposing on that solid, which the model can't show, so a real window may end far lower.", "solids_within_a_cycle": "At 300 °C rev-vdW-DF2 favours solid MoCl2 after MoCl4, by 0.19 eV an atom. The model keeps such atoms on top, for another dose to remove, so a real film may be less pure, or that solid."}}